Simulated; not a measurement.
{"formula": "LiCaI3", "space_group": "P2_1/m", "property": "band gap under pressure", "method": {"name": "r²SCAN+rVV10, from cells of slightly less and more volume with the shape and atoms relaxed, at 0 K", "program": "dft", "known_error": "In our tests of r²SCAN on nine mostly stiff crystals without moments, the gap's dE/d ln V was on average 1.0 eV from the measured one and its dE/dP 7 meV per GPa, though a soft crystal's error per GPa can be many times that."}, "notes": ["The slopes leave out spin–orbit coupling, which can change them.", "The remaining notes are on the crystal's structure and ground state.", "The gap of a halide in r²SCAN+rVV10 is typically 25 to 35% too narrow, by our tests.", "With spin–orbit coupling a gap in r²SCAN+rVV10 is usually too narrow, so it needn't be nearer the real one than the gap without."], "values": {"gap_slope_with_pressure_meV_per_GPa": null, "gap_slope_with_log_volume_eV": null, "least_direct_gap_slope_with_log_volume_eV": null, "hydrostatic_bulk_modulus_GPa": null}, "structure": {"cell": {"a": 7.579, "b": 4.543, "c": 10.767, "beta": 93.02}, "sites": [["Li", "2e", 0.1313, 0.25, 0.415], ["Ca", "2e", 0.4016, 0.25, 0.8315], ["I", "2e", 0.0456, 0.25, 0.6665], ["I", "2e", 0.467, 0.25, 0.337], ["I", "2e", 0.7491, 0.25, 0.002]], "relaxed_in": "r²SCAN+rVV10", "starting_structure": "a calculated one from the Alexandria database"}, "ground_state": {"method": "r²SCAN+rVV10", "program": "dft", "energy_above_hull_meV_per_atom": 17, "band_gap_eV": 4.09, "band_gap_with_spin_orbit_eV": 3.83, "magnetic_order": "none"}, "notes_on_the_results": {"notes": ["Under pressure the structure rearranges, with atoms moving by up to 0.16 Å, so the numbers that follow may be far off, and don't count as results. With 2% less and more volume (steps of 0.02 in ln V), and the shape and atoms relaxed, the pressure changes by +0.12 and −0.28 GPa, which is a bulk modulus of 9.9 GPa. Each 1% of volume changes a by 0.76%, b by 0.15% and c by 0.03%, and the angles too. The r²SCAN+rVV10 gap changes by −22 meV when squeezed and by +26 meV when stretched, so dE/d ln V is 1.20 eV and dE/dP is −121.8 meV per GPa. The gap stays direct, so the least direct gap has nearly the same slope."]}, "run_times": {"this_property": ["r²SCAN+rVV10 relaxation in a fixed cell, 9 runs (10 atoms, 96 k-points): from 9 s to 19 s (both of those: 4 steps) on 16 vCPUs, summing to 2.3 min.", "r²SCAN+rVV10 single point with band energies, 3 runs (10 atoms, 24 k-points, bands at 32 k-points): 10 s each on 4 vCPUs (AMD EPYC), summing to 30 s.", "Together these used 39 vCPU-minutes."]}}